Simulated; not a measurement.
{"film": "amorphous In–Ga–Zn oxide (In:Ga:Zn = 4:2:3)", "defect": "one added H", "series": "Added H atoms in amorphous In–Ga–Zn oxide (In:Ga:Zn = 4:2:3), from site to site", "method": "Plane-wave PAW DFT in our DFT code, at the one k-point (¼, ¼, ¼) and at the film's own fixed lattice. r²SCAN found the structures, with the middle of a smooth cutoff at 330 eV in the searches and then at 540 eV. HSE06, DD-PBE0 and HISS are single points at those structures, at 510 eV. DD-PBE0 has 1/ε∞ = 0.267 of exact exchange, by the film's calculated ε∞, and HISS is a double range-separated hybrid. An even number of electrons was relaxed without spin, and then tested for a lower magnetic state in r²SCAN, but in the hybrids only at saddles with a narrow gap. \"HSE06, relaxed\" is no single point, but has each structure converged again in HSE06. At each charge DFT relaxed starting structures about the site, and for a full shell that stayed there a learned potential proposed more. The lowest form at the site was taken, which needn't be the lowest in the cell. Where hops were searched, it then settled, step by step, into any lower minimum that it reaches with its electrons kept, either over less than 0.2 eV or, if that minimum is no hop away, by a way no higher than its lowest hop. Values are for the settled form unless they say otherwise. H was searched throughout one sphere, of radius 3.5 Å about an O, so its forms lie at different places. At +1 it's a hydroxyl. At −1 it was searched as H⁻ on metal, and separately as a hydroxyl beside two electrons that metals trap within 4.2 Å of the H, and a level takes the lower of those in each method unless it says otherwise. That second search mostly began by drawing two metals together as the O between them made way. It had no learned potential, hops or settling, so how fast its form arises is unknown, and charge 0 wasn't started from it. A formation energy has the Fermi level at the conduction edge, counts O from ½O₂ and H from ½H₂ at rest, and has Kumagai and Oba's correction for a charge's images. A level (q/q′) is the Fermi level at which those charges tie. Levels are counted from the same method's conduction edge in the perfect cell, with its atoms at rest, so a negative one is in the gap and a positive one in the band. That edge is at Γ, from a 2×2×2 mesh. Electrons that spread over more than a quarter of the atoms are the band's, and give no value. Atoms' shares and charges, lengths and harmonic wavenumbers are r²SCAN's. A free energy adds the ideal gas and three modes for each atom that comes or goes, and no other change in the film's vibrations or edges. To see whether the glass itself had relaxed, each full shell's form was undone, with any missing O put back in the best of up to 25 holes. A form one hop away wasn't, and may include such a gain. It's the end of one of the lowest few hops, and others may end lower. In, Ga and Zn count as bonded to O within 2.65, 2.35 and 2.5 Å, and to H within 2.45, 2.2 and 2.25. A bond to O is broken or made if it passes that by 0.15 Å on both sides. Coordinates are in Å from the O, the vacant site, the H or the middle of two H.", "film's_making": "The film is modelled by 6 cubic, periodic and stoichiometric cells of 168 atoms, with no surface and no hydrogen of their own. A learned potential cooled each from a melt, at 10 K/ps from 1,900 to 700 K, at no pressure. 2 more of this film's cells were dropped for beginning to crystallise. r²SCAN relaxed the cells to zero pressure, though a cube keeps a shear stress of about 1 GPa, and aged them: it put a vacancy (neutral, and +2) or a proton at each O, or a hydride beside each metal atom, relaxed, undid that and relaxed again, and kept any form that was over 0.04 eV lower with no O–O or metal–metal bond. A wider search can still find lower ones. A sputtered or ALD film isn't made so, and its structure may differ.", "known_errors": "At 34 sites r²SCAN's search was repeated with twice the effort and another seed. Of their 60 forms, 49 kept their energy within 0.05 eV. Seven came out lower, by up to 0.4 eV (about 30% of r²SCAN's gap), and four higher, by up to 0.75. Forms in five compositions were relaxed again in cells eight times as large, in r²SCAN at the lower cutoff and with no new search. Some bare vacancies then gave their electrons to the band, and fell by 0.4 to 1.5 eV (30% of r²SCAN's gap or more), so the small cell can hold forms that a film wouldn't. They were all three neutral ones whose filled level lay within 0.3 eV of the conduction edge, three of 13 from there to 0.7, and seven of nine at +1 within 0.6, but none of 13 deeper forms. With electrons kept at the defect, 39 levels moved by 0.05 eV (root mean square; 4% of that gap), and 81 formation energies by 0.06, but 20 others, in which more than five atoms move over 0.5 Å, by 0.18 (15%). At the same structures, 16 r²SCAN levels differed in VASP by 0.04 eV, and 40 formation energies by 0.07 (root mean squares; 3 and 5% of the gap). From each method's conduction edge, 29 levels lay on average 0.57 eV higher in r²SCAN than in the RPA with G₀W₀'s edge, and 0.40 higher in HSE06 (19 and 14% of G₀W₀'s gap). DD-PBE0's and HISS's differed from the RPA's by 2 and 5% of it (root mean squares), though their gaps are 17% wider. Those tests were made before the hydroxyl was searched at −1. With about twice the starts its energy stayed within 0.05 eV at 17 of 24 sites, fell at six, by up to 0.3 eV (about 25% of r²SCAN's gap), and rose at one, by 0.4. A site then also starts from the whole cell's other minima, which lowered about one in eight, by a median of 0.3 eV and up to 1.2. Others may be missed by as much. In cells eight times as large, 20 forms with two electrons trapped beside one H were relaxed again too. Five of the nine whose filled level lay over r²SCAN's conduction edge or within 0.3 eV of it gave them to the band, but none of 11 deeper ones. With their electrons kept, their levels moved by 0.05 eV (root mean square; 3% of r²SCAN's gap). With the hydroxyl, 13 r²SCAN levels differed in VASP by 0.02 eV (2% of the gap), and 11 lay on average 0.57 eV over the RPA's, HSE06's 0.36 over, DD-PBE0's 0.04 under and HISS's 0.06 over (19, 12, 1 and 2% of G₀W₀'s gap). The correction for images puts its whole charge at the H, which by a model of two point charges lowers its level by about 0.02 eV.", "lab_check": "We found no measured thermodynamic level or formation energy of this defect in an amorphous film, so those and their trends with composition are unchecked. r²SCAN and HSE06 make H a shallow donor in crystalline ZnO, In₂O₃ and β-Ga₂O₃, as H or muonium is observed to be, while DD-PBE0 and HISS put its (+1/−1) level 0.3 eV under β-Ga₂O₃'s conduction edge. In dense amorphous InGaZnO₄ each method makes the lowest H⁺ stabler than the lowest H⁻ up to the conduction edge, in all eight cells, and in HSE06 no neutral atom was stable at any of 58 sites, as measured carriers and muons imply. A hydroxyl beside two trapped electrons, which was searched after that check, is stabler than the cell's lowest H⁺ at the edge in one of them in DD-PBE0 and HISS, and in none in r²SCAN or HSE06. With no bar set, H⁻'s filled level there (at the 50 or so sites where it stood out from the valence band) was on average 27% shallower in HSE06 than a measured state that grows with H but may be OH's, and 3 to 6% deeper in HISS and DD-PBE0. Five of hydrogen's harmonic wavenumbers in crystalline ZnO and In₂O₃ were 5.3% from measured ones in r²SCAN (root mean square, with the stretches' anharmonicity taken out), which just misses our bar of 5%. HSE06's gap of amorphous InGaZnO₄ is 21% under measured ones, and DD-PBE0's and HISS's are 8 to 9% over.", "cell": {"atoms": "In32 Ga16 Zn24 O96", "side_Å": 12.91, "film's_density_g/cm³": 6.04}, "site": "cell 5, site 151, an O that was chosen at random, apart from its cell's others", "cell's_gap_eV": {"r²SCAN": 1.12, "HSE06": 2.2, "DD-PBE0": 3.06, "HISS": 3.15, "HSE06, relaxed": 2.27}, "calculated_static_permittivity_in_the_correction": 13.1, "charges": [{"charge": "+1", "starting_structures": "53, of which 8 went to another place or bonding", "hydrogen_is": "a hydroxyl", "hydrogen": [{"nearest_O_Å": 0.976, "next_O_Å": 2.22, "between_those_O_Å": 2.96, "nearest_O's_metals": "In at 2.13 Å (5 O), Zn at 2.16 Å (4 O), In at 2.22 Å (5 O)", "Bader_charge_e": 0.62}], "from_the_chosen_site_Å": 1.28, "film's_change": {"furthest_move": "O by 0.58 Å", "move_over_0.5_Å": "1 O", "bonds_broken": "2 In–O", "bonds_made": "1 In–O and 1 Ga–O"}, "atoms_within_3.5_Å_xyz": "H 0.00 0.00 0.00; O -0.19 0.83 -0.48; O -1.36 -1.51 0.89; O 2.01 -1.07 -0.68; In -2.16 0.59 -1.27; In 0.81 0.76 -2.46; Zn 0.61 2.82 -0.29; O -0.95 -0.36 -2.86; O -2.85 1.21 0.67; In 3.16 0.62 -0.05; O 2.12 2.06 -1.30; In -2.21 -0.17 2.38; O -1.01 1.67 2.68; O 2.65 0.76 2.05; Ga -2.53 -2.40 -0.27", "H's_wavenumbers_cm⁻¹": [3580, 884, 684], "formation_energy_eV": {"r²SCAN": -1.11, "HSE06": -0.92, "DD-PBE0": -0.56, "HISS": -0.57, "HSE06, relaxed": -0.89}, "of_which_the_images'_correction_in_r²SCAN_eV": 0.13, "to_add_for_a_free_energy_eV": {"for its H, against 0.05 bar of H₂": {"100 °C": 0.43, "250 °C": 0.56}}}, {"charge": "0", "searched_without": "any start from the hydroxyl beside trapped electrons, which with one electron may be a form too, and the lowest", "starting_structures": "2, of which 1 trapped their charge elsewhere in the film and 1 gave electrons to the conduction band", "no_form": "r²SCAN found none here, and the hybrids weren't tried."}, {"charge": "−1", "searched_as": "H⁻ on metal", "starting_structures": "45, of which 12 went to another place or bonding and 4 gave electrons to the conduction band", "hydrogen_is": "H on metal", "hydrogen": [{"nearest_O_Å": 2.351, "its_metals": "In at 1.87 Å (5 O), In at 1.93 Å (5 O)", "Bader_charge_e": -0.45}], "from_the_chosen_site_Å": 3.32, "film's_change": {"furthest_move": "O by 0.95 Å", "move_over_0.5_Å": "1 O", "bonds_broken": "1 Zn–O", "bonds_made": "1 Zn–O"}, "atoms_within_3.5_Å_xyz": "H 0.00 0.00 0.00; In 1.01 -1.58 0.04; In -1.22 1.50 -0.03; O 0.78 -0.62 -2.13; O 0.34 -1.20 2.19; O -2.37 0.07 1.15; O -0.28 2.01 1.71; Ga 2.00 0.81 -1.85; Ga -1.03 -0.62 -2.59; O -2.02 -1.54 -1.32; O 2.45 1.52 -0.25; O -1.53 1.14 -2.22; In 0.97 0.68 2.97; Zn 1.38 2.81 0.77; O 2.90 -1.22 0.69; In -1.64 -1.75 2.16; O 0.13 3.11 -0.88; O -0.29 -3.29 0.22", "H's_wavenumbers_cm⁻¹": [1559, 890, 567], "highest_filled_Kohn–Sham_level_with_over_8%_on_H,_where_near_or_over_the_valence_edge_eV": {"r²SCAN": -0.93, "HSE06": -1.88, "DD-PBE0": -2.71, "HISS": -2.71, "HSE06, relaxed": -1.89}, "formation_energy_eV": {"r²SCAN": 1.71, "HSE06": 1.56, "DD-PBE0": 1.18, "HISS": 1.19, "HSE06, relaxed": 1.53}, "of_which_the_images'_correction_in_r²SCAN_eV": 0.1, "to_add_for_a_free_energy_eV": {"for its H, against 0.05 bar of H₂": {"100 °C": 0.3, "250 °C": 0.42}}}, {"charge": "−1", "searched_as": "a hydroxyl beside two trapped electrons", "starting_structures": "98, of which 59 gave electrons to the conduction band, 14 went to another place or bonding and 3 trapped their charge elsewhere in the film", "hydrogen_is": "a hydroxyl", "hydrogen": [{"nearest_O_Å": 0.971, "next_O_Å": 1.99, "between_those_O_Å": 2.96, "nearest_O's_metals": "Zn at 1.93 Å (4 O), Zn at 2.02 Å (5 O), Zn at 2.38 Å (5 O)", "Bader_charge_e": 0.58}], "trapped_electrons": {"of_the_highest_filled_level": "In with 3 O has 20% (and gains 0.63 e), In with 4 O has 10% (and gains 0.33 e)", "closest_of_those_metals": "In–In at 2.89 Å, against 3.27 in the perfect film"}, "from_the_chosen_site_Å": 3.42, "film's_change": {"furthest_move": "O by 1.97 Å", "move_over_0.5_Å": "2 O", "bonds_broken": "2 In–O", "bonds_made": "2 Zn–O"}, "atoms_within_3.5_Å_xyz": "H 0.00 0.00 0.00; O 0.57 0.50 0.60; O -1.13 -1.17 -1.14; Zn -1.11 -0.31 2.07; Zn 1.26 1.93 -0.66; O -0.20 1.50 -1.86; O -2.24 0.58 0.79; Ga -0.22 -0.20 -2.46; Zn 2.32 -0.02 1.23; Ga -2.72 -0.32 -0.69; In -0.55 -2.82 0.08; O -1.68 -2.16 1.75; O 1.38 -1.02 -2.81", "H's_wavenumbers_cm⁻¹": [3585, 1013, 696], "trapped_electrons'_Kohn–Sham_level_eV": {"r²SCAN": 0.07, "HSE06": -0.39, "DD-PBE0": -1.12, "HISS": -0.76, "HSE06, relaxed": -0.55}, "formation_energy_eV": {"r²SCAN": 1.24, "HSE06": 0.99, "DD-PBE0": 0.64, "HISS": 0.78, "HSE06, relaxed": 0.95}, "of_which_the_images'_correction_in_r²SCAN_eV": 0.1, "to_add_for_a_free_energy_eV": {"for its H, against 0.05 bar of H₂": {"100 °C": 0.44}}, "relaxed_at_+1,_in_r²SCAN_at_the_lower_cutoff": {"over_the_form_given_at_+1_eV": 1.0, "film's_furthest_atom_from_its_first_place_Å": 0.71}}], "level_(+1/−1)_from_the_conduction_edge_eV": {"r²SCAN": 1.17, "HSE06": 0.95, "DD-PBE0": 0.6, "HISS": 0.68, "HSE06, relaxed": 0.92}, "that_level_with_each_form_at_−1_eV": {"searched as H⁻ on metal": {"r²SCAN": 1.41, "HSE06": 1.24, "DD-PBE0": 0.87, "HISS": 0.88, "HSE06, relaxed": 1.21}, "searched as a hydroxyl beside two trapped electrons": {"r²SCAN": 1.17, "HSE06": 0.95, "DD-PBE0": 0.6, "HISS": 0.68, "HSE06, relaxed": 0.92}}, "stable_charge_at_the_conduction_edge,_before_any_hop": {"r²SCAN": "+1", "HSE06": "+1", "DD-PBE0": "+1", "HISS": "+1", "HSE06, relaxed": "+1"}, "those_methods_agree_on_it": true, "notes": ["In the second form at −1, in r²SCAN, the highest filled level lies over the conduction edge or within 0.3 eV of it, so in a larger cell the band may take its electrons.", "In the second form at −1, a start whose charge was trapped further off, and so doesn't count as this defect's, lay 0.2 eV lower in the search."], "note_on_the_runs": "A run of rough relaxations has up to four, with the time of all and the steps of the longest.", "run_times": ["rough r²SCAN relaxations of a search, in our DFT code, 31 runs (168 to 169 atoms): 48 to 680 s each on 8 vCPUs (AMD EPYC, Intel Xeon).", "relaxations with a learned potential, and not DFT, 2 runs (169 atoms): 6 to 7 s each on one shared H100.", "r²SCAN relaxation and single point, in our DFT code, 5 runs (168 to 169 atoms): 207 to 635 s each on 8 vCPUs (AMD EPYC, Intel Xeon).", "single points in HSE06, DD-PBE0, HISS, with the search for lower states, in our DFT code, 3 runs (168 to 169 atoms): 45 to 76 s each on one H200.", "HSE06 relaxation and single point, in our DFT code, 3 runs (168 to 169 atoms): 20 to 30 s each on one H200.", "r²SCAN force constants by finite differences, in our DFT code, 3 runs (169 atoms): 186 to 445 s each on 8 vCPUs (AMD EPYC).", "the molecule H₂ in each method, in our DFT code (2 atoms): 179 s on 8 vCPUs (AMD EPYC).", "rough r²SCAN relaxations of a search, in our DFT code, 27 runs (168 to 169 atoms): 165 to 2,553 s each on 4 vCPUs (AMD EPYC, Intel Xeon).", "single points in HSE06, DD-PBE0, HISS, with the search for lower states, in our DFT code (169 atoms): 48 s on one H100.", "HSE06 relaxation and single point, in our DFT code (169 atoms): 27 s on one H100.", "single points in r²SCAN, HSE06, DD-PBE0, HISS, with the search for lower states, in our DFT code (168 atoms): 124 s on one H200.", "single points in HSE06, with the search for lower states, in our DFT code (168 atoms): 43 s on one H200."]}